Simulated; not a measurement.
{"formula": "Cs2TlAgBr6", "space_group": "Fm-3m", "property": "the band gap in the modified Becke–Johnson potential, a semilocal stand-in for a hybrid", "method": {"name": "the mBJ potential, starting from the crystal as relaxed in r²SCAN+rVV10", "program": "VASP 6.6.1", "run_in": "mBJ", "in_general": "Tran and Blaha's potential (2009) is made for gaps. It is self-consistent on the ground state's structure and magnetic order, without spin–orbit coupling. In our tests against measured gaps, it erred by 0.2 eV without bias for 29 common s–p semiconductors, where r²SCAN was 0.55 too low. mBJ averaged 0.7 too low for wide-gap insulators, 0.4 for empty d shells and 1.3 for copper(I). Open d shells can be far off. VASP gives the potential and its levels, and our own scripts find the band edges.", "caveats": ["The authors of mBJ fitted its two parameters to the measured band gaps of 23 solids, and this crystal may have been among them."]}, "structure": {"cell": {"a": 11.046}, "sites": [["Cs", "8c", 0.25, 0.25, 0.25], ["Tl", "4a", 0, 0, 0], ["Ag", "4b", 0.5, 0.5, 0.5], ["Br", "24e", 0.2521, 0, 0]], "relaxed_in": "r²SCAN+rVV10", "starting_structure": "a calculated one from the Materials Project"}, "values": {"band_gap_in_mBJ_in_eV": 0, "excess_of_the_least_direct_gap_over_the_band_gap_in_mBJ_in_eV": null}, "notes_on_the_results": {"notes": ["Band gap in mBJ, by VASP, on the structure that r²SCAN+rVV10 gave: none, as the valence and conduction bands overlap, by at least 0.03 eV. The valence bands' top is at Γ, and the conduction bands' bottom at a point near k = (0.07, 0.07, 0.07). The bands cross or nearly do, for instance at Γ. It was run without spin, as the ground state has no moments, so a gap that needs moments, as a Mott insulator's does, would be missed. Here k is in the reciprocal axes of the conventional cell.", "The potential's strength c, which follows from the cell's mean of |∇ρ|/ρ, is 1.32. Becke and Johnson's own potential has c = 1.", "Band gap in r²SCAN+rVV10 itself, by our DFT code in the ground state: none, as the valence and conduction bands overlap, by at least 0.19 eV. The valence bands' top is at Γ, and the conduction bands' bottom at a point near k = (0.17, 0.17, 0.17). The bands cross or nearly do, for instance at Γ."]}, "run_times": {"this_calculation": ["VASP, mBJ ground state and band-edge search (10 atoms, 4×4×4 k-mesh): 28 min on 16 vCPUs (Intel Xeon)."]}}